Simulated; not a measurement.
{"formula": "KCuO", "space_group": "I4/mmm", "property": "band gap under pressure", "method": {"name": "r²SCAN, from cells of slightly less and more volume with the shape and atoms relaxed, at 0 K", "program": "dft", "known_error": "In our tests of r²SCAN on nine mostly stiff crystals without moments, the gap's dE/d ln V was on average 1.0 eV from the measured one and its dE/dP 7 meV per GPa, though a soft crystal's error per GPa can be many times that."}, "notes": ["The remaining notes are on the crystal's structure and ground state.", "r²SCAN puts Cu's and Ag's filled d levels too high, so such a compound's gap is typically 0.8 to 1.5 eV too narrow, and can close."], "values": {"gap_slope_with_pressure_meV_per_GPa": 39.2, "gap_slope_with_log_volume_eV": -1.39, "least_direct_gap_slope_with_log_volume_eV": -1.6, "hydrostatic_bulk_modulus_GPa": 35.3}, "structure": {"cell": {"a": 9.247, "c": 5.486}, "sites": [["K", "8i", 0.3105, 0, 0], ["Cu", "8h", 0.3608, 0.3608, 0], ["O", "8j", 0.2218, 0.5, 0]], "relaxed_in": "r²SCAN", "starting_structure": "a calculated one from the Materials Project"}, "ground_state": {"method": "r²SCAN", "program": "dft", "energy_above_hull_meV_per_atom": 0, "band_gap_eV": 1.6, "magnetic_order": "none"}, "notes_on_the_results": {"notes": ["With 2% less and more volume (steps of 0.02 in ln V), and the shape and atoms relaxed, the pressure changes by +0.74 and −0.68 GPa, which is a bulk modulus of 35.3 GPa. Each 1% of volume changes a by 0.31% and c by 0.38%.", "The r²SCAN gap changes by +26 meV when squeezed and by −29 meV when stretched, so dE/d ln V is −1.39 eV and dE/dP is 39.2 meV per GPa.", "The least direct gap changes by +31 meV when squeezed and by −33 meV when stretched, so its dE/d ln V is −1.60 eV and its dE/dP is 45.3 meV per GPa.", "The remaining notes are on the crystal's structure and ground state.", "The crystal's relaxation began in space group I-4m2 with 12 atoms in the primitive cell, and ended within 0.03 Å of the higher symmetry of space group I4/mmm."]}, "run_times": {"this_property": ["r²SCAN relaxation in a fixed cell, 5 runs (12 atoms, 160 k-points): from 8 s (3 steps) to 16 s (4 steps) on 16 vCPUs (AMD EPYC), summing to 56 s.", "r²SCAN single point with band energies, 3 runs (12 atoms, 45 k-points, bands at 24 k-points): 11 to 16 s each on 4 vCPUs (AMD EPYC), summing to 38 s.", "Together these used 17 vCPU-minutes."]}}